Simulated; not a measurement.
{"compound": "Sn2(OiPr)2Cl2", "formula": "C6H14Cl2O2Sn2", "g_per_mol": 426.5, "ligands_with_charges_guessed_from_their_bond_lengths": {"OiPr": "CC(C)[O-], bound by 1 O to 2 metal atoms", "Cl": "[Cl-], bound by 1 Cl"}, "crystal": "The start is a measured structure (at 150 K, Wang et al., 2015, doi:10.1021/om5007566; COD 4084638). As it's used here, it's in P2_1/c and is made of molecules, with 2 C6H14Cl2O2Sn2 in a primitive cell.", "method": "Plane-wave PAW DFT in VASP 6.6.1, at 520 eV, without spin–orbit coupling. rev-vdW-DF2 relaxed the crystal, with its cell and in its starting symmetry unless a mode at Γ proved clearly unstable, and the free molecule. r²SCAN-D4, r²SCAN+rVV10 and, in all but the dearest crystals, PBE0-D4 are single points on those structures. The compound is taken to stay this crystal and to evaporate whole: melting, other crystal forms, the loss of a ligand and decomposition weren't calculated, so a value doesn't show that it can be sublimed. Each molecule is in a cube that keeps it over 9 Å from its images, with a dipole correction. The crystal's k-mesh is 3×2×2 for its energies, in a primitive cell of 6.6×9.1×10.2 Å. PBE0's exact exchange is cut off at 7 Å in both phases. No other size of molecule was tried in the vapour. Every method shares rev-vdW-DF2's harmonic vibrations. The crystal has no thermal expansion or disorder, which overstates the entropy of sublimation and the pressure. The gas is ideal, with one conformer and any mirror image. Above its melting point the real pressure is the liquid's, which is lower. The vibrations come from finite differences, of 0.007 Å in the gas and 0.015 Å in the crystal, in a cell of 208 atoms at one k-point, with Phonopy and no dipole–dipole correction. Imaginary modes count as real, and none as under 8 cm⁻¹. By our own approximation, each group that can turn has a weak further spring, so that its entropy tends to a free rotor's and doesn't grow without limit.", "known_errors": ["In a check against measurements, rev-vdW-DF2 met our marks for enthalpies and temperatures, but missed our mark for changes between like compounds. They're mostly halides, carbonyls, cyclopentadienyls and β-diketonates, with no amide or alkoxide. Some vibrations, single points and gases' shapes were redone after its first scores.", "On 69 measured crystals the enthalpy's mean error was 13% in rev-vdW-DF2, 13% in r²SCAN-D4, 19% in r²SCAN+rVV10 and 11% in PBE0-D4, with biases of +8%, +3%, +17% and +3%. Part of that is the measurements', as two of one compound differ by 13% on average, in the 39 that have several. In rev-vdW-DF2 the change between 92 like pairs was off by 14 kJ/mol (81% of its mean size), with the right sign in 40 of the 53 changes of 10 kJ/mol or more.", "On 29, the kelvins at which a measured pressure is reached were off by 8%, 12%, 8% and 12%, in that order of methods, and the pressures by a mean 1.0, 1.6, 1.0 and 1.7 powers of ten. For the 16 metal-organics, hypothetical packings included, log10 of the calculated pressure over the measured one averaged +1.2, +1.9, +0.1 and +2.4, and 9 M(acac)3's entropies of sublimation were 12 to 20% too high, which r²SCAN+rVV10's high enthalpies offset.", "Hypothetical packings were off by 24% in 25 enthalpies and 15% in 6 temperatures, in rev-vdW-DF2. The worst temperature, ZrBr4's, was off by -44%.", "A second DFT program, our DFT code, repeated 44 early crystals' static energies on the same structures. It differed by a mean 1.5% in r²SCAN+rVV10, but was always lower in rev-vdW-DF2: by 4 to 7% for compounds with carbon, and by up to 18% for halides.", "In small crystals, 680 eV (six tested) or finer grids (five) moved the static energies by 0.6% at most. Another 3 Å on the least vacuum and the mesh's least repeat (eleven) moved them by up to 0.3%, or 2% in SbI3. A larger cell for the vibrations moved six crystals' entropies by up to 1.6%, and their lowest optical modes by up to 7%, but in 39 whose first cell had forces of over 0.04 eV/Å it moved the entropy by up to 6%, and in 17 of those a low mode by 10 to 58%. ", "For a random 30 early molecules of over 35 atoms, a longer search of the gas's shapes, from another seed, gained at most 0.6 kJ/mol (0.3% of the static energy). "], "spin": {"net_unpaired_electrons": "0", "about": "No other spin of the crystal's own molecule was calculated. The monomer's spin was chosen separately."}, "sublimation": [{"change": "Sn2(OiPr)2Cl2, crystal → Sn2(OiPr)2Cl2, gas", "static_energy_kJ_per_mol": {"rev-vdW-DF2": 140.5, "r²SCAN-D4": 125.5, "r²SCAN+rVV10": 142.0, "PBE0-D4": 134.6, "range": "16.5 kJ/mol, 12% of their mean size"}, "enthalpy_at_298_K_kJ_per_mol": {"rev-vdW-DF2": 136.0, "r²SCAN-D4": 121.0, "r²SCAN+rVV10": 137.5, "PBE0-D4": 130.1, "range": "16.5 kJ/mol, 13% of their mean size"}, "entropy_at_298_K_and_1_bar_J_per_mol_K": 252, "zero_point_change_kJ_per_mol": -3.3}, {"change": "1/2 Sn2(OiPr)2Cl2, crystal → SnC3ClH7O (the monomer), gas", "static_energy_kJ_per_mol": {"rev-vdW-DF2": 148.9, "r²SCAN-D4": 151.6, "r²SCAN+rVV10": 162.8, "PBE0-D4": 156.3, "range": "13.9 kJ/mol, 9% of their mean size"}, "enthalpy_at_298_K_kJ_per_mol": {"rev-vdW-DF2": 144.0, "r²SCAN-D4": 146.7, "r²SCAN+rVV10": 158.0, "PBE0-D4": 151.4, "range": "14.0 kJ/mol, 9% of their mean size"}, "entropy_at_298_K_and_1_bar_J_per_mol_K": 222, "zero_point_change_kJ_per_mol": -3.3}], "vapour_pressure_over_the_crystal": {"°C": [25, 125, 175, 225], "log10_Pa": {"r²SCAN-D4": [-3.0, 4.0, 5.4], "r²SCAN+rVV10": [-5.9, 0.1, 2.1, 3.7], "PBE0-D4": [-4.6, 1.1, 2.9, 4.4]}, "K_at_which_it_is_133_Pa_(1_Torr)": {"rev-vdW-DF2": 445, "r²SCAN-D4": 395, "r²SCAN+rVV10": 450, "PBE0-D4": 425, "range": "55 K, 13% of their mean size"}, "share_of_the_molecules_there": {"Sn2(OiPr)2Cl2": {"rev-vdW-DF2": 1.0, "r²SCAN-D4": 1.0, "r²SCAN+rVV10": 1.0, "PBE0-D4": 1.0}, "SnC3ClH7O (the monomer)": {"rev-vdW-DF2": 0.0031, "r²SCAN-D4": 1.1e-05, "r²SCAN+rVV10": 0.00011, "PBE0-D4": 6.6e-05}}}, "parts_of_the_first_static_energy_kJ_per_mol": {"parting_the_rigid_molecules_in_rev-vdW-DF2": 167.7, "their_relaxing_in_the_gas_in_rev-vdW-DF2": -27.2, "the_D4_term_of_r²SCAN-D4": 62.0, "the_D4_term_of_PBE0-D4": 117.4}, "in_rev-vdW-DF2": {"mean_bonds_Å": {"measured": {"Sn–Cl": 2.527, "Sn–O": 2.151}, "relaxed_crystal": {"Sn–Cl": 2.602, "Sn–O": 2.196}, "gas": {"Sn–Cl": 2.444, "Sn–O": 2.171}}, "crystal": {"density_g_per_cm3": 2.39, "short_contacts_between_molecules_Å": {"Cl···H": 2.77, "C···H": 2.84, "Cl···C": 3.49, "Sn···Cl": 3.09}, "lowest_optical_modes_at_Γ_cm-1": "14 38 39 39 54 55 61 67 73 78 78 80", "space_group": "P2_1/c", "hall_symbol": "-P 2ybc", "cell_Å_and_degrees": [9.116, 10.184, 6.617, 90.0, 105.305, 90.0], "fractional_sites": "Sn 0.9729 0.8959 0.2035; Cl 0.8282 0.0818 0.3400; O 0.8698 0.9695 0.8782; C 0.6373 0.8476 0.8615; C 0.6278 0.0849 0.7535; C 0.7114 0.9549 0.7625; H 0.5193 0.8322 0.7678; H 0.6989 0.7536 0.8693; H 0.6328 0.8759 0.0209; H 0.6762 0.1605 0.6707; H 0.5069 0.0721 0.6700; H 0.6353 0.1201 0.9135; H 0.7112 0.9248 0.6018"}, "gas": {"Sn2(OiPr)2Cl2": {"search": "The learned potential OrbMol-v2 relaxed 32 shaken starts, with any groups turned, and no other isomer tried. DFT relaxed the shape that it has in the crystal's start, and the potential's lowest. The first ended lower, by 1.0 kJ/mol.", "ligand_atoms_at_bonding_distance": "Sn has 1 Cl and 2 O (×2)", "dipole_D": 0.0, "symmetry_within_0.3_Å": {"symmetry_number": 1}, "lowest_modes_cm-1": "14 25 28 49 54 69 78 80 93 132 154 156", "structure_Å": "Sn -0.624 1.337 0.942; Sn 0.624 -1.337 -0.942; Cl 1.442 1.644 2.210; Cl -1.442 -1.644 -2.210; O 0.419 0.817 -0.897; O -0.419 -0.817 0.897; C -0.691 2.149 -2.615; C 1.569 2.810 -1.659; C 0.691 -2.149 2.615; C -1.569 -2.810 1.659; C 0.640 1.670 -2.050; C -0.640 -1.670 2.050; H -0.529 2.740 -3.530; H -1.341 1.296 -2.853; H -1.209 2.795 -1.886; H 2.502 2.425 -1.225; H 1.812 3.428 -2.537; H 1.088 3.461 -0.909; H 0.529 -2.740 3.530; H 1.341 -1.296 2.853; H 1.209 -2.795 1.886; H -2.502 -2.425 1.225; H -1.812 -3.428 2.537; H -1.088 -3.461 0.909; H 1.143 1.040 -2.811; H -1.143 -1.040 2.811"}, "SnC3ClH7O (the monomer)": {"search": "The learned potential OrbMol-v2 relaxed 32 shaken starts, with its groups turned and its ligands swung about the metal. DFT relaxed the shape that it has in the crystal's start, and the potential's lowest. The second ended lower, by 14.3 kJ/mol.", "net_unpaired_electrons": 0, "ligand_atoms_at_bonding_distance": "Sn has 1 Cl and 1 O", "dipole_D": 1.8, "symmetry_within_0.3_Å": {"symmetry_number": 1, "is_chiral": true}, "lowest_modes_cm-1": "13 79 90 190 221 247 296 310 404 426 576 831", "structure_Å": "Sn 0.542 0.658 0.535; Cl 1.105 0.296 -1.788; O -0.941 -0.658 0.692; C -2.802 -0.923 -0.818; C -1.745 -2.894 0.373; C -1.513 -1.542 -0.291; H -3.277 -1.587 -1.558; H -2.597 0.042 -1.305; H -3.509 -0.756 0.009; H -2.176 -3.608 -0.346; H -2.439 -2.786 1.221; H -0.799 -3.308 0.750; H -0.804 -1.663 -1.132"}}}, "doubts": ["Some of these results are doubtful; see the notes after them."], "notes_on_the_results": {"doubts": ["In the gas Sn–Cl is over 6% from the crystal's length, so the molecule's own bonding changes as it leaves.", "Free Sn2(OiPr)2Cl2 has 1 mode under 15 cm⁻¹ in size. Unless it's only a group's turning, such a mode swings too far in the harmonic model, and each may overstate the pressure two to four times."]}, "run_times": ["r²SCAN single point on a molecule, to choose its spin, in VASP, 2 runs (13 to 26 atoms): 52 to 55 s each on 16 vCPUs (AMD EPYC).", "rev-vdW-DF2 relaxation of a crystal and its cell in VASP (52 atoms): 252 s on 16 vCPUs (AMD EPYC).", "rev-vdW-DF2 force constants of a crystal by finite differences in VASP, 3 runs (208 atoms): 2,319 to 2,596 s each on 32 vCPUs (AMD EPYC).", "phonons and free energies from the force constants, in Phonopy (52 atoms): 2 s on 4 vCPUs (AMD EPYC).", "single points on a crystal, up to r²SCAN+rVV10, in VASP (52 atoms): 167 s on 16 vCPUs (AMD EPYC).", "single points on a crystal, up to PBE0, in VASP (52 atoms): 1,979 s on 16 vCPUs (AMD EPYC).", "rev-vdW-DF2 single point on a molecule in its crystal's shape, in VASP (26 atoms): 88 s on 16 vCPUs (AMD EPYC).", "a search of a molecule's shapes, with the learned potential OrbMol-v2, 2 runs (13 to 26 atoms): 28 to 53 s each on 8 vCPUs (AMD EPYC).", "rev-vdW-DF2 relaxation of a molecule in VASP, 4 runs (13 to 26 atoms): 277 to 805 s each on 16 vCPUs (AMD EPYC).", "rev-vdW-DF2 force constants of a molecule by finite differences in VASP, 3 runs (13 to 26 atoms): 1,360 to 2,518 s each on 16 vCPUs (AMD EPYC, Intel Xeon).", "single points on a molecule, up to r²SCAN+rVV10, in VASP, 2 runs (13 to 26 atoms): 159 to 349 s each on 16 vCPUs (AMD EPYC).", "single points on a molecule, up to PBE0, in VASP, 2 runs (13 to 26 atoms): 103 to 121 s each on 16 vCPUs (AMD EPYC)."]}